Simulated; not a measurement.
{"formula": "Tl2GeBr4", "space_group": "C2/m", "property": "electric field gradients and quadrupole couplings", "method": {"name": "r²SCAN+rVV10", "program": "dft", "known_error": "In our tests on 74 crystals, 83 quadrupole couplings of various elements lay typically 10% from the measured ones, and within 25% four times in five, though small ones can be far off."}, "notes": ["The gradients are for atoms at rest. Vzz is the tensor's principal value of largest size. A coupling is the size of eQVzz/h, for the isotope's tabulated quadrupole moment Q (Stone, IAEA, INDC(NDS)-0833, 2021). A site's number counts its element's sites in the structure's order.", "Spin–orbit coupling is left out, which can move the gradients at and beside Tl. In our tests it moved some heavy elements' by next to nothing, and Bi's in Bi₂Se₃ by over half.", "We haven't compared a gradient at Tl with measurement, so the known error doesn't cover it.", "The remaining notes are on the crystal's structure and ground state.", "Without spin–orbit coupling, the gap in r²SCAN+rVV10 of a halide of Tl or Pb is typically about 10% too narrow."], "caution": "Some of these results are doubtful; see the notes after them.", "values": {"sites": {"Tl": {"Vzz_1e21_V_per_m2": -4.06, "asymmetry": 0.93}, "Ge": {"Vzz_1e21_V_per_m2": -1.99, "asymmetry": 0.59, "isotope": "73Ge", "quadrupole_coupling_size_MHz": 9.44, "highest_NQR_line_MHz": 1.53}, "Br1": {"Vzz_1e21_V_per_m2": 14.7, "asymmetry": 0.34, "Vzz_axis": "towards a neighbouring Ge", "isotope": "79Br", "quadrupole_coupling_size_MHz": 110, "highest_NQR_line_MHz": 55.8}, "Br2": {"Vzz_1e21_V_per_m2": -14.7, "asymmetry": 0.49, "Vzz_axis": "along c", "isotope": "79Br", "quadrupole_coupling_size_MHz": 110, "highest_NQR_line_MHz": 57.0}}}, "structure": {"cell": {"a": 12.936, "b": 4.197, "c": 8.931, "beta": 116.94}, "sites": [["Tl", "4i", 0.3485, 0, 0.331], ["Ge", "2a", 0, 0, 0], ["Br", "4i", 0.0657, 0, 0.3431], ["Br", "4i", 0.3419, 0, 0.9441]], "relaxed_in": "r²SCAN+rVV10", "starting_structure": "a calculated one from the Alexandria database"}, "ground_state": {"method": "r²SCAN+rVV10", "program": "dft", "energy_above_hull_meV_per_atom": 27, "magnetic_order": "none"}, "notes_on_the_results": {"notes": ["By Löwdin's projections, Br1's p orbital along the axis of Vzz holds 1.67 electrons, and the two across it 1.84 each on average; Br2's p orbital along the axis of Vzz holds 1.86 electrons, and the two across it 1.71 each on average. These counts move charge from anions to cations, so they compare only between sites with like neighbours, and to about 0.03 electron. In our tests an imbalance of under 0.2 electron followed the gradient poorly.", "Where the asymmetry is near 1, Vzz's sign and axis say little."]}, "run_times": {"this_property": ["r²SCAN+rVV10 single point with electric field gradients (7 atoms, 200 k-points): 19 s on 4 vCPUs (Intel Xeon).", "r²SCAN+rVV10 single point (7 atoms, 200 k-points): 30 s on 4 vCPUs (Intel Xeon).", "Together these used 3.3 vCPU-minutes."]}}